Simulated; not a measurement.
{"formula": "Ca4In3Si", "space_group": "Pmm2", "property": "optical response and colour of a metal", "method": {"name": "r²SCAN", "program": "dft", "known_error": "In our tests on 21 metals, its reflectance near 633 nm missed the measured one by 4 percentage points in the median, but by 19 to 28 in copper, TiN and AuAl₂, and in an earlier test by 38 in VN."}, "notes": ["The spectrum is that of independent particles, without local fields or spin–orbit coupling. The free electrons' damping isn't calculated, but taken as 0.1 eV. The transitions between bands are smeared by 0.1 eV, and their lifetimes, which would smooth peaks and dips, are left out.", "A reflectance is a flat surface's at normal incidence, and the colour is that of its mirror reflection in daylight. They and ε are means over polarisations. The film is free-standing and has that mean ε, and the sunlight is AM1.5G. The sphere is far smaller than the wavelength, and a value for a range is a mean over photon energy.", "The lowest plasmon is taken as the first energy at which ε₁ rises through zero with an ε₂ under 2, or under 5 if that zero is sharp. The strongest peak of energy loss can lie far higher. Over 8 eV ε₁ often grazes zero, so the plasmon can be many eV wide, and another zero could have counted. Its energy hasn't been tested against measurement."], "structure": {"cell": {"a": 4.488, "b": 4.444, "c": 11.665}, "sites": [["Ca", "1a", 0, 0, 0], ["Ca", "1b", 0, 0.5, 0.4905], ["Ca", "1c", 0.5, 0, 0.2678], ["Ca", "1d", 0.5, 0.5, 0.7942], ["In", "1a", 0, 0, 0.7177], ["In", "1b", 0, 0.5, 0.2048], ["In", "1c", 0.5, 0, 0.5583], ["Si", "1d", 0.5, 0.5, 0.0644]], "relaxed_in": "r²SCAN", "starting_structure": "a guess, made by putting other elements into a known structure and scaling its cell"}, "values": {"unscreened_plasma_energy_of_free_electrons_eV": 3.47, "least_unscreened_plasma_energy_over_polarisations_eV": 1.31, "polarisation_of_plasmon_and_onset": "along b", "lowest_plasmon_eV": 11.43, "interband_onset_eV": null, "reflectance_percent": {"450 nm": 44, "550 nm": 53, "633 nm": 53, "650 nm": 54}, "permittivity_at_633_nm": {"ε1": 0.5, "ε2": 19}, "interband_ε2": {"0.5 eV": 9.8, "0.75 eV": 7.9, "1 eV": 9.3, "1.25 eV": 10, "1.5 eV": 20, "2 eV": 19, "3 eV": 9.8, "5 eV": 6.1}, "colour_CIELAB": {"L*": 77, "a*": -1, "b*": 8, "C*": 8}, "sunlight_absorbed_by_an_opaque_piece_percent": 48, "daylight_through_a_10_nm_film_percent": 29, "width_of_hyperbolic_range_eV": 0.74, "absorption_of_a_small_sphere_in_water_um2_per_um3": {"400 to 700 nm": 23, "700 to 1350 nm": 6.3}, "mean_interband_ε2_from_800_to_2500_nm": 11}, "ground_state": {"method": "r²SCAN", "program": "dft", "energy_above_hull_meV_per_atom": 57, "magnetic_order": "none"}, "notes_on_the_results": {"notes": ["The free electrons' plasma energy is 3.47 eV (2.9 along a, 5.1 along b and 1.3 along c). The plasmon is given for light polarised along b, where the crystal conducts best. That polarisation's ε₁ first rises through zero at 2.56 eV, but with an ε₂ of 6.4 that is too damped to count as a plasmon. The lowest zero that is sharp, or has little loss, is the plasmon at 11.43 eV.", "Up to 8 eV, the mean ε₂ of the transitions between bands has a local peak of 23 at 1.6 eV. For light polarised along b, the ε₂ of the transitions between bands is already over 1 at 0.3 eV, the lowest energy that is looked at, so no onset is given. A clear window, in which it stays under 1 just above the plasmon, is looked for only where the plasmon lies under 5 eV.", "At 633 nm, by axis, ε is −7.5 + 22i along a, −1.4 + 6.6i along b and 10 + 29i along c. Depending on the polarisation, it reflects 63% along a, 41% along b and 55% along c, a contrast of 22 points.", "The absorption of a small sphere of it in water has no strong, clear peak between 0.5 and 5 eV, but rises to 76 μm² per μm³ by 5 eV. The sphere's plasmon needs ε₁ near −3.5 and a small ε₂.", "From 0.57 eV to 1.31 eV the crystal is hyperbolic: ε₁ is negative for one polarisation and positive for another, and in both larger in size than ε₂. The loss matters least at 0.78 eV, where ε is 9.9 + 11i along a, −34 + 15i along b and 15 + 6.5i along c. Its lower end is set by the positive ε₁, and just beyond it ε is 9.2 + 9.6i along c. Its upper end is set by the negative ε₁, and just beyond it ε is −6.3 + 6.8i along b."]}, "run_times": {"this_property": ["r²SCAN single point with independent-particle optics (8 atoms, 288 k-points, 144-point k-mesh for the optics, 127 bands, k·p interpolation between the k-points): 92 s on 4 vCPUs (AMD EPYC)."]}}